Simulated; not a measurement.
{"material": "amorphous SiO₂/largely crystalline HfO₂ with an oxide layer of 50% Mo and 50% Zr", "family": "dipole layers between amorphous silica and largely crystalline hafnia", "design": {"dopant": "Zr", "codopant": "Mo", "share": 50}, "added_cations_1e14_per_cm2": {"Mo": 3.63, "Zr": 3.63}, "method": "Learned potentials made this structure. NEP89 quenched the two films, and PET-MAD relaxed them, and then, with every mass set to 25 u, melted the middle of the stack at 5000 K, held it at 3200 K for 4.5 ps, cooled it to 1400 K in 9 ps and then to 100 K, and relaxed it. r²SCAN at 500 eV (PAW, Γ point, dipole correction) then relaxed it for up to 12 steps, towards 0.12 eV/Å. Atoms tagged 0 stayed where the potentials put them, and those tagged 2 moved as one body. The undoped stacks' and crystalline oxides' values were calculated beforehand in the DFT code, with the same PAW files. A threshold shift is the vacuum step of a blank, which is the same stack with a layer of HfO₂, less this stack's.", "check_against_measurements": "This method missed its check: for six elements, differences between mean shifts were 0.32 V off, where 0.25 was allowed and predicting no change gives 0.44. That supports a large change's direction, and not its size. The other quantities are unchecked. No measured shift was compared for Mo. No measured shift was compared for Zr.", "limits": "There is no silicon channel, gate metal or fixed charge, and the layer was put at the interface by hand. The potentials have no explicit long-range electrostatics. PET-MAD's energies favour large dipoles more than r²SCAN's do, so it probably exaggerates differences between layers. The slab's free faces can set its gap. The melt's height is fixed by an assumed volume for each oxide, which the added thickness mostly repeats.", "note": "This is one small glass. Its step scatters from glass to glass by 0.6 to 1.2 V, depending on the layer, so only the mean of many is a prediction. A state's shares are as the DFT code divides it among the atoms, and another division would give other shares.", "zero_of_the_shifts": "The blank only adds HfO₂ to HfO₂, which should shift nothing, yet its vacuum step lies 0.26 ± 0.05 V from that of the stack with no layer, for an unknown cause. So the zero of these shifts is unsure by about that much, and those from the blank were mostly more negative than the measured ones. This layer's mean shift is negative from the blank and positive from the stack with no layer, so the calculation doesn't show which way it moves a threshold.", "threshold_shift_of_all_cells_V": {"mean": -0.153, "standard_error": 0.071, "cells": 123, "mean_from_the_stack_with_no_layer": 0.115}, "r2SCAN": {"vacuum_step_hafnia_less_silica_eV": -2.273, "slab_gap_eV": 2.74, "highest_filled_state_shares": {"O": 0.94, "Si": 0.02, "Hf": 0.01, "Mo": 0.0, "Zr": 0.03}, "lowest_empty_state_shares": {"O": 0.4, "Si": 0.0, "Hf": 0.03, "Mo": 0.54, "Zr": 0.03}, "threshold_shift_V": 0.448, "largest_force_left_eV_per_angstrom": 0.113, "dopants": {"Mo": {"effective_coordination_number": 3.86, "oxygen_bond_angstrom": 1.778, "share_of_its_oxygens_on_Si": 0.06, "share_of_its_oxygens_on_Hf": 0.41}, "Zr": {"effective_coordination_number": 5.24, "oxygen_bond_angstrom": 2.075, "share_of_its_oxygens_on_Si": 0.11, "share_of_its_oxygens_on_Hf": 0.47}}, "Si_O_Si_bridges": 46, "oxygens_on_one_Si": 4, "O_O_bonds": 0}, "structure_from_the_learned_potentials": {"cell_angstrom": [10.5, 10.5, 30.0], "elements": "O Si O O O O O O Si Si O O O Si O O O Si O O Si O O O Si Si O Si Si Si Si O O O O O O Si Si O Si O Si O O O O O Si Si O O O Si O O O Si O O Si O Si O O Si Si O O O O O Hf O O O Hf O O O O O O O O O Hf O Hf O O O O O O O Hf O O O O O Hf O Hf O O O Hf O Hf Hf Hf O O O Hf O Hf Hf O O O Hf Hf O Hf O Hf O O Hf O O O Hf O Hf Hf Hf O Hf O O O Mo O O Zr Zr Zr Mo O O O O O O Mo O O O O O O O O O Zr O Mo O", "tags": "1100001100011111010100011011000110001000100101011100010010010101011010002121112222112222121221221112211112122222121211112112212221221111121221111111111111111111111111111111", "positions_angstrom": [[8.757, 3.136, 11.889], [0.74, 1.198, 9.323], [7.84, 9.416, 5.72], [8.157, 5.403, 7.509], [1.144, 0.239, 5.966], [3.814, 4.537, 5.707], [7.909, 9.567, 9.706], [6.392, 1.044, 9.91], [5.002, 1.686, 6.242], [2.759, 5.348, 6.67], [5.724, 2.92, 5.496], [5.055, 2.008, 12.624], [5.538, 9.142, 10.502], [4.558, 0.677, 13.417], [7.669, 5.571, 11.726], [5.683, 7.216, 12.25], [7.448, 3.324, 9.017], [9.05, 4.724, 11.477], [1.737, 1.59, 8.089], [3.011, 0.535, 12.917], [8.158, 5.497, 5.881], [0.932, 2.723, 5.768], [3.029, 6.828, 6.088], [9.292, 4.945, 9.877], [8.747, 9.519, 11.082], [9.995, 9.21, 8.772], [10.005, 8.726, 10.369], [9.81, 1.96, 11.586], [6.322, 9.556, 6.286], [4.019, 7.942, 6.704], [8.679, 4.283, 8.559], [5.5, 5.82, 9.992], [7.717, 8.857, 12.144], [1.177, 5.092, 6.568], [6.14, 9.698, 7.904], [0.122, 8.522, 5.724], [0.615, 1.716, 12.588], [4.744, 5.787, 8.566], [5.435, 4.437, 5.951], [9.903, 0.354, 8.822], [6.067, 5.8, 11.547], [5.652, 0.36, 5.625], [0.051, 3.935, 6.346], [5.311, 4.602, 12.301], [9.838, 3.474, 7.741], [4.954, 3.122, 10.172], [8.956, 8.503, 7.76], [1.631, 0.449, 10.51], [1.609, 0.458, 12.152], [6.063, 2.444, 9.187], [4.578, 7.365, 8.14], [5.369, 8.294, 5.872], [9.338, 4.465, 5.392], [6.067, 8.767, 12.011], [8.583, 6.984, 5.481], [2.973, 9.179, 6.613], [0.007, 2.378, 10.163], [1.333, 9.26, 6.57], [5.412, 1.902, 7.787], [2.921, 3.573, 11.97], [9.041, 8.372, 6.138], [5.375, 9.823, 13.007], [1.845, 1.586, 6.469], [0.235, 5.963, 17.105], [5.596, 4.886, 7.513], [4.506, 3.289, 11.767], [6.403, 10.006, 9.447], [3.397, 1.702, 6.059], [9.108, 0.501, 11.608], [3.217, 5.222, 8.252], [0.969, 8.95, 8.127], [6.674, 5.241, 5.252], [6.403, 7.802, 24.322], [0.826, 0.097, 15.143], [10.359, 6.063, 24.695], [4.008, 9.665, 21.078], [5.516, 4.403, 20.609], [9.63, 3.879, 18.838], [2.301, 9.559, 24.742], [5.106, 9.55, 24.691], [2.619, 4.304, 22.918], [10.4, 4.315, 22.732], [4.121, 0.715, 19.003], [9.44, 2.563, 21.036], [2.302, 6.053, 24.736], [7.875, 0.805, 22.931], [6.401, 0.802, 24.318], [7.547, 9.555, 24.748], [2.503, 9.795, 19.107], [10.406, 0.806, 22.735], [6.671, 2.589, 20.751], [10.351, 2.566, 24.686], [2.625, 0.804, 22.927], [1.842, 4.024, 20.124], [5.156, 7.796, 22.733], [7.878, 7.809, 22.937], [5.003, 0.628, 16.983], [3.754, 9.446, 17.239], [1.72, 1.204, 20.059], [5.149, 4.301, 22.725], [2.295, 2.558, 24.737], [8.389, 4.049, 16.401], [5.364, 0.803, 20.609], [1.014, 9.027, 17.696], [3.75, 4.328, 16.471], [10.408, 7.82, 22.742], [9.119, 9.566, 21.183], [7.872, 4.31, 22.925], [3.74, 6.053, 23.209], [7.542, 2.555, 24.737], [8.99, 6.059, 23.221], [1.152, 4.307, 24.315], [2.733, 5.848, 19.336], [5.155, 0.798, 22.73], [1.016, 9.286, 20.392], [5.104, 6.046, 24.687], [5.178, 7.806, 20.534], [8.009, 6.701, 16.879], [2.936, 2.557, 19.051], [10.057, 7.814, 20.598], [5.1, 2.554, 24.684], [9.214, 9.814, 16.845], [6.322, 9.572, 17.112], [1.157, 7.809, 24.325], [1.152, 0.808, 24.32], [9.01, 8.125, 18.893], [3.741, 9.554, 23.214], [7.547, 6.052, 24.746], [8.985, 2.559, 23.212], [9.211, 6.021, 21.139], [10.357, 9.567, 24.706], [3.736, 2.555, 23.207], [4.084, 2.502, 20.929], [10.423, 7.901, 14.992], [6.685, 1.237, 18.462], [8.11, 2.544, 19.335], [10.409, 5.048, 12.253], [6.397, 4.303, 24.313], [10.447, 0.596, 20.697], [8.994, 9.559, 23.226], [2.626, 7.807, 22.93], [10.461, 4.492, 20.556], [4.239, 2.517, 17.207], [0.878, 6.384, 19.896], [5.209, 7.541, 15.631], [4.577, 7.779, 17.155], [4.744, 0.812, 15.026], [5.754, 4.962, 16.305], [0.129, 4.006, 16.695], [7.725, 9.792, 18.472], [10.02, 7.752, 17.063], [7.274, 5.135, 17.168], [3.402, 7.875, 19.306], [6.982, 4.337, 18.815], [5.757, 7.261, 18.412], [2.026, 3.859, 17.546], [2.657, 8.594, 14.9], [1.016, 9.476, 12.624], [0.359, 0.317, 16.748], [3.82, 6.018, 21.044], [6.41, 9.488, 20.115], [3.378, 6.297, 17.267], [6.319, 6.178, 20.777], [1.921, 0.856, 17.659], [3.13, 4.401, 14.701], [0.511, 3.943, 14.823], [10.119, 1.938, 16.83], [4.208, 4.38, 19.03], [1.627, 4.508, 13.252], [9.155, 0.773, 19.138], [1.342, 8.188, 13.936], [1.827, 6.621, 13.254]]}, "structure_after_r2SCAN": {"cell_angstrom": [10.5, 10.5, 30.0], "elements": "O Si O O O O O O Si Si O O O Si O O O Si O O Si O O O Si Si O Si Si Si Si O O O O O O Si Si O Si O Si O O O O O Si Si O O O Si O O O Si O O Si O Si O O Si Si O O O O O Hf O O O Hf O O O O O O O O O Hf O Hf O O O O O O O Hf O O O O O Hf O Hf O O O Hf O Hf Hf Hf O O O Hf O Hf Hf O O O Hf Hf O Hf O Hf O O Hf O O O Hf O Hf Hf Hf O Hf O O O Mo O O Zr Zr Zr Mo O O O O O O Mo O O O O O O O O O Zr O Mo O", "tags": "1100001100011111010100011011000110001000100101011100010010010101011010002121112222112222121221221112211112122222121211112112212221221111121221111111111111111111111111111111", "positions_angstrom": [[8.781, 3.173, 11.906], [0.726, 1.22, 9.303], [7.84, 9.416, 5.72], [8.157, 5.403, 7.509], [1.144, 0.239, 5.966], [3.814, 4.537, 5.707], [7.901, 9.612, 9.702], [6.358, 1.059, 9.915], [5.002, 1.686, 6.242], [2.759, 5.348, 6.67], [5.724, 2.92, 5.496], [5.07, 2.027, 12.476], [5.533, 9.143, 10.488], [4.581, 0.728, 13.307], [7.628, 5.57, 11.737], [5.661, 7.232, 12.254], [7.448, 3.324, 9.017], [9.016, 4.759, 11.463], [1.737, 1.59, 8.089], [3.028, 0.572, 12.85], [8.158, 5.497, 5.881], [0.932, 2.723, 5.768], [3.029, 6.828, 6.088], [9.264, 4.965, 9.871], [8.732, 9.543, 11.072], [9.995, 9.21, 8.772], [9.983, 8.735, 10.37], [9.803, 1.977, 11.576], [6.322, 9.556, 6.286], [4.019, 7.942, 6.704], [8.679, 4.283, 8.559], [5.502, 5.846, 9.987], [7.709, 8.858, 12.127], [1.177, 5.092, 6.568], [6.14, 9.698, 7.904], [0.122, 8.522, 5.724], [0.627, 1.748, 12.552], [4.744, 5.787, 8.566], [5.435, 4.437, 5.951], [9.903, 0.354, 8.822], [6.033, 5.819, 11.541], [5.652, 0.36, 5.625], [0.051, 3.935, 6.346], [5.244, 4.626, 12.27], [9.838, 3.474, 7.741], [4.947, 3.185, 10.094], [8.956, 8.503, 7.76], [1.65, 0.493, 10.466], [1.629, 0.512, 12.095], [6.063, 2.454, 9.167], [4.578, 7.365, 8.14], [5.369, 8.294, 5.872], [9.338, 4.465, 5.392], [6.062, 8.774, 11.991], [8.583, 6.984, 5.481], [2.973, 9.179, 6.613], [-0.024, 2.39, 10.145], [1.333, 9.26, 6.57], [5.412, 1.902, 7.787], [2.89, 3.55, 11.826], [9.041, 8.372, 6.138], [5.381, 9.851, 12.975], [1.845, 1.586, 6.469], [0.186, 6.15, 16.994], [5.596, 4.886, 7.513], [4.484, 3.317, 11.67], [6.389, 10.024, 9.44], [3.397, 1.702, 6.059], [9.097, 0.52, 11.622], [3.217, 5.222, 8.252], [0.969, 8.95, 8.127], [6.674, 5.241, 5.252], [6.194, 8.009, 24.069], [0.794, 0.214, 14.969], [10.15, 6.271, 24.442], [3.813, 9.862, 20.835], [5.324, 4.603, 20.363], [9.464, 4.088, 18.602], [2.092, 9.767, 24.489], [4.897, 9.758, 24.438], [2.411, 4.512, 22.665], [10.191, 4.523, 22.479], [3.982, 0.909, 18.799], [9.249, 2.772, 20.792], [2.093, 6.261, 24.483], [7.667, 1.013, 22.678], [6.193, 1.01, 24.065], [7.339, 9.763, 24.495], [2.364, 9.972, 18.897], [10.198, 1.014, 22.482], [6.489, 2.782, 20.506], [10.143, 2.774, 24.433], [2.416, 1.012, 22.674], [1.66, 4.228, 19.854], [4.948, 8.004, 22.48], [7.669, 8.017, 22.684], [4.944, 0.803, 16.837], [3.671, 9.638, 17.051], [1.563, 1.409, 19.853], [4.94, 4.509, 22.472], [2.087, 2.766, 24.484], [8.252, 4.171, 16.155], [5.203, 1.002, 20.39], [0.886, 9.172, 17.486], [3.661, 4.485, 16.279], [10.199, 8.028, 22.489], [8.926, 9.78, 20.914], [7.663, 4.518, 22.672], [3.531, 6.261, 22.956], [7.334, 2.763, 24.484], [8.781, 6.267, 22.968], [0.943, 4.515, 24.062], [2.553, 6.043, 19.067], [4.946, 1.006, 22.477], [0.84, 9.498, 20.163], [4.896, 6.254, 24.434], [5.012, 7.995, 20.284], [7.925, 6.842, 16.655], [2.771, 2.734, 18.815], [9.895, 8.016, 20.358], [4.892, 2.762, 24.431], [9.115, 9.98, 16.605], [6.242, 9.718, 16.943], [0.949, 8.017, 24.072], [0.944, 1.016, 24.067], [8.876, 8.298, 18.645], [3.532, 9.762, 22.961], [7.339, 6.26, 24.493], [8.776, 2.767, 22.959], [9.023, 6.231, 20.888], [10.149, 9.775, 24.453], [3.527, 2.763, 22.954], [3.906, 2.716, 20.695], [10.388, 7.941, 14.769], [6.567, 1.428, 18.225], [7.953, 2.75, 19.098], [10.375, 5.173, 12.182], [6.189, 4.511, 24.06], [10.289, 0.801, 20.451], [8.785, 9.767, 22.973], [2.417, 8.015, 22.677], [10.291, 4.712, 20.313], [4.121, 2.679, 17.019], [0.733, 6.592, 19.729], [5.2, 7.727, 15.445], [4.468, 7.96, 16.925], [4.759, 0.955, 14.892], [5.647, 5.124, 16.036], [-0.003, 4.195, 16.489], [7.63, 9.97, 18.285], [9.899, 7.901, 16.814], [7.158, 5.286, 16.912], [3.247, 8.054, 19.068], [6.828, 4.545, 18.575], [5.61, 7.435, 18.213], [1.902, 4.012, 17.295], [2.64, 8.602, 14.791], [1.051, 9.516, 12.523], [0.24, 0.481, 16.537], [3.636, 6.199, 20.787], [6.235, 9.693, 19.894], [3.268, 6.478, 17.017], [6.135, 6.368, 20.571], [1.796, 1.012, 17.475], [3.081, 4.491, 14.498], [0.446, 4.13, 14.648], [10.064, 2.125, 16.566], [4.044, 4.583, 18.77], [1.613, 4.566, 13.066], [9.043, 0.997, 18.863], [1.359, 8.199, 13.776], [1.875, 6.669, 13.052]]}, "run_times": ["melt and quench of 2 cells with the learned potential PET-MAD, 64 runs (172 atoms): 2,144 to 6,633 s each on 4 vCPUs (AMD EPYC, Intel Xeon).", "r²SCAN relaxation, 127 runs (172 atoms): 118 to 975 s each on 16 vCPUs (AMD EPYC, Intel Xeon).", "HSE06 single point, 4 runs (172 atoms): 532 to 841 s each on 16 vCPUs (AMD EPYC)."]}